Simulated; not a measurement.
{"material": "amorphous Mg₇₀Cu₂₄Ag₆", "nominal_atomic_percent": {"Ag": 6.0, "Cu": 24.0, "Mg": 70.0}, "how_its_cells_were_made": "The learned potential PET-MAD-S 1.6 cooled 6 melts of about 100 atoms (starting temperature 1200 to 1400 K) at 14 to 16 K/ps, with its pressure corrected to DFT's, to 45% of their starting temperature, and then to 300 K in a few ps. VASP, in r²SCAN at one k-point, without spin, then relaxed each glass's atoms and volume at 0 K. So fast a quench leaves more disorder than a real glass has, and the composition may really crystallise or unmix.", "cell": "Number 3 of 6. One cell's values scatter about the glass's.", "atoms_in_the_cell": {"Ag": 6, "Cu": 24, "Mg": 70}, "structure": {"method": "A learned potential's quench, relaxed in r²SCAN by VASP.", "cubic_cell_side_angstrom": 12.349, "positions_angstrom": {"Ag": [[0.83, 4.57, 2.08], [0.18, 12.29, 11.65], [9.35, 2.19, 9.15], [5.51, 5.23, 1.9], [7.04, 7.34, 5.95], [9.48, 9.79, 9.2]], "Cu": [[9.13, 3.9, 4.08], [6.33, 11.58, 2.78], [3.12, 6.42, 9.31], [5.67, 1.34, 3.53], [5.06, 9.58, 11.94], [9.61, 6.58, 0.77], [7.96, 1.63, 11.75], [6.28, 5.4, 9.76], [7.26, 1.74, 7.43], [3.26, 3.6, 0.97], [9.48, 2.98, 6.49], [3.8, 4.44, 6.2], [2.67, 6.86, 6.76], [5.55, 3.53, 7.71], [7.29, 9.75, 10.78], [5.15, 2.12, 5.82], [9.64, 8.91, 12.15], [3.52, 8.68, 3.51], [3.43, 0.75, 4.58], [4.42, 10.46, 1.81], [2.45, 8.94, 1.35], [10.51, 7.48, 7.95], [6.88, 3.4, 3.11], [4.31, 10.84, 4.29]], "Mg": [[8.23, 1.18, 1.97], [11.63, 3.99, 5.24], [11.54, 10.27, 4.35], [3.5, 11.47, 6.78], [4.09, 3.44, 3.65], [1.34, 4.7, 7.55], [7.4, 9.79, 1.13], [0.89, 12.22, 5.73], [10.27, 7.09, 10.54], [11.43, 0.14, 2.04], [12.12, 9.66, 10.49], [7.35, 7.08, 11.9], [4.62, 5.44, 11.68], [10.94, 12.25, 9.43], [7.73, 6.4, 3.2], [1.94, 11.08, 3.03], [5.3, 7.96, 9.87], [0.83, 7.93, 3.17], [3.46, 1.63, 11.24], [3.6, 3.88, 9.24], [0.56, 2.53, 9.96], [11.28, 4.63, 12.18], [6.21, 11.95, 5.74], [10.83, 4.73, 8.56], [4.71, 10.9, 9.71], [9.86, 8.65, 2.48], [1.29, 2.1, 3.65], [11.75, 1.93, 7.39], [10.47, 1.88, 11.82], [5.17, 6.15, 7.57], [8.77, 11.22, 3.81], [10.93, 2.98, 2.36], [4.82, 1.1, 8.34], [1.69, 12.11, 9.13], [9.41, 5.86, 5.93], [12.17, 7.11, 6.01], [2.67, 8.05, 11.33], [7.0, 9.89, 7.82], [4.67, 8.85, 6.3], [12.21, 10.01, 1.02], [5.82, 2.7, 0.78], [10.67, 1.19, 4.67], [1.9, 9.25, 5.56], [8.47, 4.21, 1.32], [1.76, 4.94, 11.37], [5.1, 7.88, 1.52], [3.7, 0.83, 1.89], [9.45, 11.46, 12.02], [11.83, 9.91, 7.5], [2.55, 9.05, 8.51], [7.92, 4.34, 8.04], [6.63, 4.42, 5.44], [9.24, 12.13, 6.94], [4.66, 6.47, 4.44], [6.0, 12.12, 12.28], [0.55, 7.01, 9.14], [6.48, 9.22, 4.0], [6.35, 2.72, 10.12], [9.31, 8.93, 5.97], [10.86, 5.88, 3.07], [1.84, 5.34, 4.6], [1.03, 2.21, 0.6], [7.84, 1.76, 4.89], [12.35, 7.22, 0.43], [2.67, 11.07, 12.1], [7.99, 7.24, 8.67], [7.65, 12.28, 9.59], [8.62, 4.44, 10.83], [2.53, 2.17, 6.62], [2.85, 6.23, 1.77]]}}, "density": {"method": "The volume that VASP's r²SCAN gave after the learned potential's quench.", "known_error": "Against 31 measured amorphous metals it was 3% high on average, and its root-mean-square error in a change was 9%.", "g_per_cm3": 3.42}, "resistivity": {"method": "Calculated by the Kubo–Greenwood formula, in r²SCAN without spin, by our plane-wave PAW DFT code, at 500 eV on a shifted 3×3×3 mesh. The formula's delta function is broadened to a half-width of 0.1 eV at 1/e of its height. The conductivity is averaged over the axes. The structure is VASP's relaxed one, with no thermal motion, so the temperature enters only by the Fermi function. Spin–orbit coupling, localisation beyond the cell, and a real sample's impurities, voids and surfaces are left out.", "known_error": "It narrowly missed our bar on 93 measured amorphous metals with under 40% of Mn, Fe and Co. It was about 10% low on average, and the root-mean-square error of the logarithm was 26% (32% among films), against 53% for one constant. By a split made afterwards, the 71 that are based on transition metals give 21% against 28%, with 83% of clearly different pairs in the right order, where our bar is 85%. All ten that measure over 300 µΩ cm came out at 0.4 to 0.7 of that. Only one of the 93 held nitrogen, and none was a boride or phosphide of an early transition metal.", "cautions": ["Some of these results are doubtful; see the notes after them."], "at_300_k_microohm_cm": 62.3, "at_other_broadenings_microohm_cm": {"0.05 eV": 89.2, "0.2 eV": 67.8, "0.4 eV": 76.3}, "notes_on_the_results": {"cautions": ["Halving or doubling the broadening changes it by over a fifth, so it isn't converged.", "Among the 16 checked alloys that were calculated at under 100 µΩ cm, one constant did nearly as well as this method (27% against 24%), and so good a conductor can need a larger cell."]}}, "density_of_states": {"method": "Our sums over the same levels, in r²SCAN without spin, by our plane-wave PAW DFT code, each broadened by exp(−x²/s²) with s = 0.15 eV, and counting both spins.", "known_error": "It wasn't checked against measurements. A measured Sommerfeld coefficient is larger than the bare one, by the electrons' coupling to vibrations and spins.", "at_the_fermi_level_per_ev_and_atom": 0.27}, "run_times": ["r²SCAN ground state and Kubo–Greenwood sums in our DFT code (100 atoms): 170 s on 16 vCPUs (AMD EPYC)."]}